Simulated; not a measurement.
{"formula": "NiRhAl2", "space_group": "Pmma", "property": "plasma frequency and Fermi velocity", "method": {"name": "r²SCAN", "program": "The DFT code and BoltzTraP2 26.3.1", "known_error": "In our tests on 28 metals, its plasma frequencies missed the measured ones by 13% in the median and were mostly too high, most of all in the magnets Fe and FeSn, at 1.7 and 2.6 times the measured."}, "notes": ["BoltzTraP2 interpolated the bands from 2208 irreducible k-points. The sums over the Fermi surface are at 300 K, without spin–orbit coupling. The plasma frequency is Drude's, unscreened. All electrons are taken to have one mean free path λ, which isn't calculated. Correlations that make electrons heavier are left out."], "values": {"plasma_frequency_eV": 4.9, "rms_fermi_velocity_1e5_m_per_s": 5.28, "resistivity_times_mean_free_path_1e-16_ohm_m2": 12.0, "lowest_plasma_frequency_eV": 4.41, "highest_plasma_frequency_eV": 5.33, "resistivity_times_mean_free_path_along_best_axis_1e-16_ohm_m2": 9.95, "resistivity_times_mean_free_path_along_worst_axis_1e-16_ohm_m2": 14.4}, "structure": {"cell": {"a": 4.154, "b": 2.909, "c": 8.309}, "sites": [["Ni", "2e", 0.25, 0, 0.126], ["Rh", "2e", 0.25, 0, 0.628], ["Al", "2f", 0.25, 0.5, 0.3687], ["Al", "2f", 0.25, 0.5, 0.8832]], "relaxed_in": "r²SCAN", "starting_structure": "a calculated one from the Alexandria database"}, "ground_state": {"method": "r²SCAN", "program": "dft", "energy_above_hull_meV_per_atom": 27, "magnetic_order": "none"}, "notes_on_the_results": {"notes": ["The plasma frequency is 5.33 eV along a, 4.91 along b and 4.41 along c, with a root mean square of 4.90. On their own k-mesh, these sums have 0.41 states per eV and atom at the Fermi level.", "The resistivity times λ is 9.95 × 10⁻¹⁶ Ω m² along a, 12.6 along b and 14.4 along c, with a harmonic mean of 12.0."]}, "run_times": {"this_property": ["r²SCAN single point with band energies (8 atoms, 420 k-points, bands at 138 k-points): 25 s on 4 vCPUs (Intel Xeon).", "r²SCAN single point with band energies, 7 runs (8 atoms, 420 k-points): from 8 s (bands at 350 k-points) to 21 s (bands at 1,104 k-points) on 16 vCPUs (Intel Xeon), summing to 1.7 min.", "BoltzTraP2, band interpolation and Boltzmann transport, 4 runs (8 atoms, 6 bands): from 9 s (138 irreducible k-points) to 48 s (2,208 irreducible k-points) on 4 vCPUs (AMD EPYC), summing to 83 s.", "Together these used 34 vCPU-minutes."]}}